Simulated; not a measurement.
{"formula": "Ba3MgNb2O9", "space_group": "P-3m1", "property": "point defect", "of": {"defect": "N on O's site", "site": ["O", "3e", 0.5, 0, 0]}, "method": {"name": "HSE06 supercell at one k-point, with the atoms held where r²SCAN left them after a search in PBEsol, and corrected for its size", "program": "VASP 6.6.1, with our DFT code for the band gap and the permittivities, and pydefect 0.10.1 for the correction", "known_error": "Only two deep acceptors' levels were checked, which were 0.06 and 0.13 eV deeper than measured."}, "notes": ["Only the nearest neighbours are listed, so longer bonds may be left out.", "The remaining notes are on the crystal's structure and ground state.", "In a wide-gap oxide of Ti, V, Nb, Ta, Mo or W, the gap in r²SCAN is typically 0 to 15% below the measured edge of absorption, by our tests."], "caution": "Some of these results are doubtful; see the notes after them.", "structure": {"cell": {"a": 5.785, "c": 7.1}, "sites": [["Ba", "1a", 0, 0, 0], ["Ba", "2d", "1/3", "2/3", 0.3331], ["Mg", "1b", 0, 0, 0.5], ["Nb", "2d", "1/3", "2/3", 0.8212], ["O", "3e", 0.5, 0, 0], ["O", "6i", 0.1718, 0.8282, 0.6745]], "relaxed_in": "r²SCAN", "starting_structure": "a measured one from the Crystallography Open Database"}, "values": {"host_band_gap_eV": 4.27, "stable_charges": null, "transition_levels": [{"charges": "+3/+2", "above_valence_band_eV": 0.27, "below_conduction_band_eV": 4.0}, {"charges": "+2/0", "above_valence_band_eV": null, "below_conduction_band_eV": null}, {"charges": "0/-1", "above_valence_band_eV": 1.72, "below_conduction_band_eV": 2.55}]}, "ground_state": {"method": "r²SCAN", "program": "our DFT code", "energy_above_hull_meV_per_atom": 0, "magnetic_order": "none"}, "notes_on_the_results": {"notes": ["Charges from +3 to −1 were calculated, in a supercell of 90 atoms whose images lie 10.0 Å apart. There, at one mean-value k-point, away from Γ, VASP relaxed 16 defect structures with PBEsol, and then, with r²SCAN, the best at each charge that the defect held. A relaxation stops, often at its first step in the second functional, once it is predicted to gain under 4 meV more in the first or 8 meV in the second, and that gain is counted. One that runs out of steps may have up to 50 meV left. The size correction (after Kumagai and Oba) uses a static permittivity of 27 to 45 by axis. Of two sites it is on the one that is lowest at a charge of −1, by 0.11 eV in PBEsol. Its other charges were started only there, and on another site its levels may differ.", "VASP then ran HSE06 on five of the defect's structures and on the perfect cell, with the atoms held. Those are the states that were stable in r²SCAN or might become so, and the hybrid hasn't tested any other charge. The valence-band top is the perfect cell's highest level, moved by r²SCAN's step from its k-point to the true top, and the gap of 4.3 eV is HSE06's by our DFT code.", "The study in r²SCAN has these doubts. The closed shell at a charge of +1 came out unstable beside a stable open one, from whose structure it wasn't started. So a lower form or spin of it may have been missed, and its energy and levels aren't settled. The hybrid ran only on its structures, so a level beside a charge of +1 isn't settled here either.", "As the Fermi level rises through the gap, the defect's charge seems to go from +3 to +2, then 0, then −1. (+3/+2) lies 0.27 eV above the valence-band top and 4.00 eV below the conduction-band bottom. (+2/0) isn't settled, and came out 1.61 eV above the valence-band top and 2.66 eV below the conduction-band bottom. It takes more than one electron at once (negative U), and there the charge +1 lies 0.28 eV higher. (0/−1) lies 1.72 eV above the valence-band top and 2.55 eV below the conduction-band bottom.", "Counting from the valence-band top, the study from r²SCAN's energies, in the same gap, has (+3/+2) at 0.46 eV; (+2/0) at 1.46 eV; (0/−1) at 1.78 eV. Not all of that study's levels are settled.", "At a charge of −1, it has 2 Nb at 2.02 Å and 4 Ba at 2.90 Å, where O had 2 Nb at 2.10 Å and 4 Ba at 2.89 Å. At a charge of 0, with one unpaired electron and 62% of the atoms' spin on one N, it has 2 Nb at 2.12 Å and 4 Ba at 2.92 Å, where O had 2 Nb at 2.10 Å and 4 Ba at 2.89 Å. At a charge of +2, with one unpaired electron and 80% of the atoms' spin on one N and one O, it has 1 O at 1.36 Å, 2 Nb at 2.21 to 2.25 Å and 4 Ba at 3.00 to 3.05 Å, where O had 2 Nb at 2.10 Å and 4 Ba at 2.89 Å, and one O atom has moved 1.5 Å towards the defect's site. At a charge of +3, it has 1 O at 1.28 Å, 2 Nb at 2.27 Å and 3 Ba at 3.03 to 3.06 Å, where O had 2 Nb at 2.10 Å and 4 Ba at 2.89 Å (of which 1 Ba is now 3.13 Å away), and one O atom has moved 1.6 Å towards the defect's site.", "At a charge of +3, HSE06 leaves a force of 2.1 eV/Å, net of any in the perfect cell, on an atom, so that state might gain up to some tenths of an eV by relaxing.", "That near the valence-band top, and at so high a charge, (+3/+2) may not lie in the gap at all, given the error of the correction for the cell's size.", "In the study in r²SCAN, the last hole at a charge of +3 is bound hardly more deeply, if at all, than one that traps itself in the perfect crystal, which gains 0.48 eV with its self-interaction avoided. So it may belong or pass to the host, and that charge may not be stable. In such a compound of Nb, HSE06's gap may be too wide as well as too narrow, and the levels' depths err with it."]}, "run_times": {"this_property": ["Our DFT code, r²SCAN single point (15 atoms, 4×4×4 k-mesh): 8 s on 4 vCPUs (AMD EPYC).", "Our DFT code, HSE06 single point with band energies (15 atoms, 36 k-points, bands at 2 k-points): 39 s on 16 vCPUs (AMD EPYC).", "Our DFT code, r²SCAN single point with band energies (15 atoms, 100 k-points, bands at 4 k-points): 9 s on 4 vCPUs (AMD EPYC).", "Our DFT code, r²SCAN DFPT Γ-point phonons, permittivity and Born charges with their ground state (15 atoms, 4×4×4 k-mesh, further k-points of its own for the field's response): 44 s on 16 vCPUs (Intel Xeon).", "pydefect, finite-size charge corrections, 21 runs: 2 to 3 s each on 4 vCPUs, summing to 47 s.", "Its runs, timed or not, include those on the perfect crystal, and the semilocal search for the defect's structures."]}}